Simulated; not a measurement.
{"material": "amorphous Ba₀.₇Si₀.₃O₀.₉₅N₀.₂₄ on GaN", "family": "amorphous insulators on GaN and silicon carbide", "design": {"channel": "GaN", "host": "Ba", "guest": "Si", "share": 0.3, "nitrogen": 0.2}, "what": "one periodic stack of amorphous Ba₀.₇Si₀.₃O₀.₉₅N₀.₂₄ and GaN(0001), with two interfaces", "formula": "Ba35Ga120H18N134O53Si15", "method": "Quenched from the melt with the learned potential PET-MAD, and partly relaxed in r²SCAN with the channel's inner planes held. The barriers use this stack's line-up, HSE06 edges for the channel, and dielectric-dependent PBE0 edges for the vibrating glass. The channel is two mirrored halves, whose backs are capped with hydrogen and face each other across a gap.", "check_against_measurements": {"summary": "Barriers for holes were compared with 18 photoemission values from three groups, mostly of simple oxides on GaN. A change of insulator within one group's values was 0.63 eV off, against 1.03 eV for predicting no change, but among the metal oxides alone it was hardly better than predicting no change. Barriers for electrons failed the same check (1.6 eV off, no better than no change), and oxynitrides, the interface's own dipole and the other properties are unchecked.", "properties": {"barrier for holes": {"bar": "missed, with an error in a change of 0.63 eV, where 0.5 was allowed and predicting no change gives 1.03", "least_change_taken_as_resolved": "0.65 eV"}}, "failed": {"barrier for electrons": "an error in a change of 1.63 eV, against a bar of 0.50 and 1.60 for predicting no change"}}, "known_limit": "Against 12 measured cases on GaN and SiC, ten of this method's conduction edges were within about 0.8 eV, as often high as low. MgO's was about 3 eV too low, and that of an oxide of Al and Ti 1.5 eV too high. So a change in the barrier for electrons between insulators was no better than predicting none.", "caveats": ["By our own rule, a cell is partly crystallised if its cations' strongest Bragg peak is over half a perfect crystal's. Glassy ones have 0.15 to 0.4 of it, and some lie between.", "The hybrid's gaps of these glasses can miss those of real films by about 2 eV either way. Silica's is 9.9 eV against a measured 8.9 (Afanas'ev and Stesmans, 2000), and MgO's barriers on GaN are 2.3 eV for holes and 0.1 for electrons, against a measured 1.2 and 2.8 (Supardan and colleagues, 2019)."], "quench_ps": 13.8, "partly_crystallised": false, "strongest_bragg_peak_of_the_cations": 0.177, "barriers_ev": {"electrons": 0.846, "holes": -0.087}, "r2scan_gap_at_one_k_point_ev": 0.204, "largest_force_left_ev_angstrom": 0.531, "structure_from_learned_potential": {"lattice_angstrom": [[9.567, 5.524, 0.0], [-9.567, 5.524, 0.0], [0.0, 0.0, 53.676]], "sites_fractional": [["Ga", 0.0018, 0.4986, 0.5219], ["Ga", 0.165, 0.8397, 0.5261], ["Ga", 0.9963, 0.9962, 0.5163], ["Ga", 0.1696, 0.3359, 0.5249], ["Ga", 0.3371, 0.669, 0.5168], ["Ga", 0.3357, 0.1653, 0.5243], ["Ga", 0.5222, 0.4986, 0.52], ["Ga", 0.6604, 0.8248, 0.5255], ["Ga", 0.4924, 0.001, 0.5272], ["Ga", 0.6644, 0.3493, 0.5228], ["Ga", 0.8099, 0.6436, 0.5212], ["Ga", 0.836, 0.1742, 0.5245], ["N", 0.1683, 0.6701, 0.5119], ["N", 0.3292, 0.9968, 0.5106], ["N", 0.165, 0.1659, 0.5115], ["N", 0.3437, 0.5012, 0.5122], ["N", 0.5033, 0.8393, 0.5116], ["N", 0.4925, 0.3244, 0.508], ["N", 0.667, 0.6745, 0.5079], ["N", 0.8275, 0.9998, 0.5129], ["N", 0.6655, 0.1725, 0.5141], ["N", 0.8402, 0.4984, 0.5088], ["N", 0.9879, 0.8221, 0.5121], ["N", 0.0034, 0.3329, 0.5103], ["Ga", 0.1651, 0.6677, 0.4743], ["Ga", 0.3335, 0.9999, 0.4752], ["Ga", 0.1695, 0.1688, 0.4743], ["Ga", 0.3346, 0.4983, 0.4743], ["Ga", 0.5027, 0.837, 0.4746], ["Ga", 0.4989, 0.3311, 0.473], ["Ga", 0.6669, 0.6685, 0.4729], ["Ga", 0.8303, 1.0, 0.4746], ["Ga", 0.6655, 0.1674, 0.4761], ["Ga", 0.8338, 0.4989, 0.4734], ["Ga", 0.9991, 0.8297, 0.4743], ["Ga", 0.0001, 0.3327, 0.4745], ["N", 0.0, 0.5, 0.4624], ["N", 0.1667, 0.8333, 0.4624], ["N", 0.0, 0.0, 0.4624], ["N", 0.1667, 0.3333, 0.4624], ["N", 0.3333, 0.6667, 0.4624], ["N", 0.3333, 0.1667, 0.4624], ["N", 0.5, 0.5, 0.4624], ["N", 0.6667, 0.8333, 0.4624], ["N", 0.5, 0.0, 0.4624], ["N", 0.6667, 0.3333, 0.4624], ["N", 0.8333, 0.6667, 0.4624], ["N", 0.8333, 0.1667, 0.4624], ["Ga", 0.0, 0.5, 0.4259], ["Ga", 0.1667, 0.8333, 0.4259], ["Ga", 0.0, 0.0, 0.4259], ["Ga", 0.1667, 0.3333, 0.4259], ["Ga", 0.3333, 0.6667, 0.4259], ["Ga", 0.3333, 0.1667, 0.4259], ["Ga", 0.5, 0.5, 0.4259], ["Ga", 0.6667, 0.8333, 0.4259], ["Ga", 0.5, 0.0, 0.4259], ["Ga", 0.6667, 0.3333, 0.4259], ["Ga", 0.8333, 0.6667, 0.4259], ["Ga", 0.8333, 0.1667, 0.4259], ["N", 0.1667, 0.6667, 0.414], ["N", 0.3333, 1.0, 0.414], ["N", 0.1667, 0.1667, 0.414], ["N", 0.3333, 0.5, 0.414], ["N", 0.5, 0.8333, 0.414], ["N", 0.5, 0.3333, 0.414], ["N", 0.6667, 0.6667, 0.414], ["N", 0.8333, 1.0, 0.414], ["N", 0.6667, 0.1667, 0.414], ["N", 0.8333, 0.5, 0.414], ["N", 0.0, 0.8333, 0.414], ["N", 1.0, 0.3333, 0.414], ["Ga", 0.1667, 0.6667, 0.3776], ["Ga", 0.3333, 1.0, 0.3776], ["Ga", 0.1667, 0.1667, 0.3776], ["Ga", 0.3333, 0.5, 0.3776], ["Ga", 0.5, 0.8333, 0.3776], ["Ga", 0.5, 0.3333, 0.3776], ["Ga", 0.6667, 0.6667, 0.3776], ["Ga", 0.8333, 1.0, 0.3776], ["Ga", 0.6667, 0.1667, 0.3776], ["Ga", 0.8333, 0.5, 0.3776], ["Ga", 0.0, 0.8333, 0.3776], ["Ga", 1.0, 0.3333, 0.3776], ["N", 0.0, 0.5, 0.3656], ["N", 0.1667, 0.8333, 0.3656], ["N", 0.0, 0.0, 0.3656], ["N", 0.1667, 0.3333, 0.3656], ["N", 0.3333, 0.6667, 0.3656], ["N", 0.3333, 0.1667, 0.3656], ["N", 0.5, 0.5, 0.3656], ["N", 0.6667, 0.8333, 0.3656], ["N", 0.5, 0.0, 0.3656], ["N", 0.6667, 0.3333, 0.3656], ["N", 0.8333, 0.6667, 0.3656], ["N", 0.8333, 0.1667, 0.3656], ["Ga", 0.0, 0.5, 0.3292], ["Ga", 0.1667, 0.8333, 0.3292], ["Ga", 0.0, 0.0, 0.3292], ["Ga", 0.1667, 0.3333, 0.3292], ["Ga", 0.3333, 0.6667, 0.3292], ["Ga", 0.3333, 0.1667, 0.3292], ["Ga", 0.5, 0.5, 0.3292], ["Ga", 0.6667, 0.8333, 0.3292], ["Ga", 0.5, 0.0, 0.3292], ["Ga", 0.6667, 0.3333, 0.3292], ["Ga", 0.8333, 0.6667, 0.3292], ["Ga", 0.8333, 0.1667, 0.3292], ["N", 0.1667, 0.6667, 0.3172], ["N", 0.3333, 1.0, 0.3172], ["N", 0.1667, 0.1667, 0.3172], ["N", 0.3333, 0.5, 0.3172], ["N", 0.5, 0.8333, 0.3172], ["N", 0.5, 0.3333, 0.3172], ["N", 0.6667, 0.6667, 0.3172], ["N", 0.8333, 1.0, 0.3172], ["N", 0.6667, 0.1667, 0.3172], ["N", 0.8333, 0.5, 0.3172], ["N", 0.0, 0.8333, 0.3172], ["N", 1.0, 0.3333, 0.3172], ["H", 0.3333, 1.0, 0.2982], ["H", 0.1667, 0.1667, 0.2982], ["H", 0.3333, 0.5, 0.2982], ["H", 0.5, 0.8333, 0.2982], ["H", 0.6667, 0.6667, 0.2982], ["H", 0.6667, 0.1667, 0.2982], ["H", 0.8333, 0.5, 0.2982], ["H", 0.0, 0.8333, 0.2982], ["H", 1.0, 0.3333, 0.2982], ["Ga", 0.9903, 0.4971, 0.9988], ["Ga", 0.1721, 0.8356, 0.9956], ["Ga", 0.0043, 0.0062, 0.9976], ["Ga", 0.1467, 0.3184, 0.0002], ["Ga", 0.3331, 0.6654, 0.0065], ["Ga", 0.3407, 0.1667, 0.9975], ["Ga", 0.501, 0.497, 0.0016], ["Ga", 0.669, 0.8324, 0.9993], ["Ga", 0.5135, 0.0069, 0.997], ["Ga", 0.6667, 0.3299, 0.0094], ["Ga", 0.8345, 0.6717, 0.0079], ["Ga", 0.8548, 0.1744, 0.0001], ["N", 0.1638, 0.6661, 0.0099], ["N", 0.3399, 0.9986, 0.0096], ["N", 0.1738, 0.1663, 0.0115], ["N", 0.328, 0.4928, 0.0103], ["N", 0.5025, 0.8339, 0.0109], ["N", 0.5002, 0.3322, 0.0131], ["N", 0.6647, 0.6667, 0.0132], ["N", 0.8329, 0.997, 0.0117], ["N", 0.6783, 0.1682, 0.0121], ["N", 0.8314, 0.503, 0.0135], ["N", 0.0058, 0.8372, 0.01], ["N", 0.0017, 0.3456, 0.0142], ["Ga", 0.1641, 0.667, 0.0483], ["Ga", 0.3345, 0.0002, 0.0469], ["Ga", 0.1679, 0.1663, 0.0479], ["Ga", 0.3313, 0.4968, 0.049], ["Ga", 0.5025, 0.8359, 0.0487], ["Ga", 0.4967, 0.332, 0.0498], ["Ga", 0.6648, 0.6673, 0.0499], ["Ga", 0.834, 0.9997, 0.0482], ["Ga", 0.6681, 0.1632, 0.0493], ["Ga", 0.8354, 0.5006, 0.0507], ["Ga", 0.0045, 0.8382, 0.0485], ["Ga", 0.0001, 0.3344, 0.0495], ["N", 0.0, 0.5, 0.0603], ["N", 0.1667, 0.8333, 0.0603], ["N", 0.0, 0.0, 0.0603], ["N", 0.1667, 0.3333, 0.0603], ["N", 0.3333, 0.6667, 0.0603], ["N", 0.3333, 0.1667, 0.0603], ["N", 0.5, 0.5, 0.0603], ["N", 0.6667, 0.8333, 0.0603], ["N", 0.5, 0.0, 0.0603], ["N", 0.6667, 0.3333, 0.0603], ["N", 0.8333, 0.6667, 0.0603], ["N", 0.8333, 0.1667, 0.0603], ["Ga", 0.0, 0.5, 0.0968], ["Ga", 0.1667, 0.8333, 0.0968], ["Ga", 0.0, 0.0, 0.0968], ["Ga", 0.1667, 0.3333, 0.0968], ["Ga", 0.3333, 0.6667, 0.0968], ["Ga", 0.3333, 0.1667, 0.0968], ["Ga", 0.5, 0.5, 0.0968], ["Ga", 0.6667, 0.8333, 0.0968], ["Ga", 0.5, 0.0, 0.0968], ["Ga", 0.6667, 0.3333, 0.0968], ["Ga", 0.8333, 0.6667, 0.0968], ["Ga", 0.8333, 0.1667, 0.0968], ["N", 0.1667, 0.6667, 0.1087], ["N", 0.3333, 1.0, 0.1087], ["N", 0.1667, 0.1667, 0.1087], ["N", 0.3333, 0.5, 0.1087], ["N", 0.5, 0.8333, 0.1087], ["N", 0.5, 0.3333, 0.1087], ["N", 0.6667, 0.6667, 0.1087], ["N", 0.8333, 1.0, 0.1087], ["N", 0.6667, 0.1667, 0.1087], ["N", 0.8333, 0.5, 0.1087], ["N", 0.0, 0.8333, 0.1087], ["N", 1.0, 0.3333, 0.1087], ["Ga", 0.1667, 0.6667, 0.1452], ["Ga", 0.3333, 1.0, 0.1452], ["Ga", 0.1667, 0.1667, 0.1452], ["Ga", 0.3333, 0.5, 0.1452], ["Ga", 0.5, 0.8333, 0.1452], ["Ga", 0.5, 0.3333, 0.1452], ["Ga", 0.6667, 0.6667, 0.1452], ["Ga", 0.8333, 1.0, 0.1452], ["Ga", 0.6667, 0.1667, 0.1452], ["Ga", 0.8333, 0.5, 0.1452], ["Ga", 0.0, 0.8333, 0.1452], ["Ga", 1.0, 0.3333, 0.1452], ["N", 0.0, 0.5, 0.1571], ["N", 0.1667, 0.8333, 0.1571], ["N", 0.0, 0.0, 0.1571], ["N", 0.1667, 0.3333, 0.1571], ["N", 0.3333, 0.6667, 0.1571], ["N", 0.3333, 0.1667, 0.1571], ["N", 0.5, 0.5, 0.1571], ["N", 0.6667, 0.8333, 0.1571], ["N", 0.5, 0.0, 0.1571], ["N", 0.6667, 0.3333, 0.1571], ["N", 0.8333, 0.6667, 0.1571], ["N", 0.8333, 0.1667, 0.1571], ["Ga", 0.0, 0.5, 0.1935], ["Ga", 0.1667, 0.8333, 0.1935], ["Ga", 0.0, 0.0, 0.1935], ["Ga", 0.1667, 0.3333, 0.1935], ["Ga", 0.3333, 0.6667, 0.1935], ["Ga", 0.3333, 0.1667, 0.1935], ["Ga", 0.5, 0.5, 0.1935], ["Ga", 0.6667, 0.8333, 0.1935], ["Ga", 0.5, 0.0, 0.1935], ["Ga", 0.6667, 0.3333, 0.1935], ["Ga", 0.8333, 0.6667, 0.1935], ["Ga", 0.8333, 0.1667, 0.1935], ["N", 0.1667, 0.6667, 0.2055], ["N", 0.3333, 1.0, 0.2055], ["N", 0.1667, 0.1667, 0.2055], ["N", 0.3333, 0.5, 0.2055], ["N", 0.5, 0.8333, 0.2055], ["N", 0.5, 0.3333, 0.2055], ["N", 0.6667, 0.6667, 0.2055], ["N", 0.8333, 1.0, 0.2055], ["N", 0.6667, 0.1667, 0.2055], ["N", 0.8333, 0.5, 0.2055], ["N", 0.0, 0.8333, 0.2055], ["N", 1.0, 0.3333, 0.2055], ["H", 0.3333, 1.0, 0.2245], ["H", 0.1667, 0.1667, 0.2245], ["H", 0.3333, 0.5, 0.2245], ["H", 0.5, 0.8333, 0.2245], ["H", 0.6667, 0.6667, 0.2245], ["H", 0.6667, 0.1667, 0.2245], ["H", 0.8333, 0.5, 0.2245], ["H", 0.0, 0.8333, 0.2245], ["H", 1.0, 0.3333, 0.2245], ["Ba", 0.6518, 0.3818, 0.7556], ["O", 0.0498, 0.4422, 0.9076], ["O", 0.1651, 0.8448, 0.7635], ["N", 0.3539, 0.1718, 0.5587], ["Ba", 0.9324, 0.4594, 0.7055], ["Ba", 0.3239, 0.2591, 0.6429], ["O", 0.6281, 0.2032, 0.8426], ["O", 0.3863, 0.195, 0.9643], ["Ba", 0.5413, 0.9658, 0.7806], ["N", 0.1659, 0.358, 0.5594], ["N", 0.8349, 0.9384, 0.8478], ["O", 0.1815, 0.6986, 0.6911], ["Si", 0.6117, 0.0315, 0.7234], ["O", 0.968, 0.6625, 0.6162], ["Ba", 0.289, 0.865, 0.8604], ["O", 0.013, 0.2892, 0.6868], ["O", 0.576, 0.5723, 0.774], ["O", 0.5272, 0.4352, 0.6125], ["N", 0.4648, 0.9855, 0.5619], ["Ba", 0.7897, 0.0794, 0.9408], ["O", 0.4503, 0.963, 0.7352], ["O", 0.4379, 0.6287, 0.9365], ["O", 0.82, 0.4234, 0.6641], ["O", 0.9003, 0.7763, 0.8791], ["Si", 0.2345, 0.1181, 0.8909], ["O", 0.8509, 0.9641, 0.8978], ["N", 0.71, 0.9773, 0.739], ["Ba", 0.1706, 0.6809, 0.5928], ["N", 0.9835, 0.2054, 0.8177], ["Ba", 0.8494, 0.0123, 0.6904], ["Ba", 0.5508, 0.3407, 0.8705], ["O", 0.18, 0.0599, 0.919], ["O", 0.0645, 0.1137, 0.6326], ["N", 0.1041, 0.0527, 0.8692], ["Ba", 0.4521, 0.5139, 0.5761], ["Si", 0.0145, 0.352, 0.5683], ["Si", 0.8968, 0.6378, 0.8662], ["Ba", 0.9582, 0.8612, 0.9369], ["O", 0.9058, 0.3344, 0.8669], ["O", 0.572, 0.0341, 0.9646], ["O", 0.6399, 0.778, 0.5585], ["O", 0.2376, 0.1757, 0.7706], ["O", 0.9947, 0.4816, 0.5563], ["Si", 0.5168, 0.1767, 0.8199], ["Ba", 0.2724, 0.0796, 0.7329], ["Ba", 0.1199, 0.1151, 0.5839], ["O", 0.8685, 0.9099, 0.6053], ["N", 0.914, 0.6097, 0.7469], ["Ba", 0.3241, 0.419, 0.7666], ["O", 0.6843, 0.6379, 0.93], ["O", 0.4037, 0.0079, 0.8176], ["O", 0.53, 0.5064, 0.9677], ["N", 0.6636, 0.4985, 0.5461], ["O", 0.4539, 0.3777, 0.7261], ["O", 0.4351, 0.2601, 0.8265], ["Ba", 0.6901, 0.0674, 0.8733], ["Si", 0.9304, 0.9406, 0.8734], ["Ba", 0.6652, 0.9717, 0.5908], ["Ba", 0.5913, 0.2748, 0.5864], ["Ba", 0.7076, 0.4162, 0.9455], ["N", 0.3157, 0.0294, 0.602], ["Ba", 0.4152, 0.754, 0.673], ["O", 0.7408, 0.9589, 0.8029], ["O", 0.363, 0.086, 0.8856], ["Si", 0.1338, 0.3082, 0.7066], ["O", 0.7591, 0.5584, 0.8485], ["O", 0.6683, 0.7958, 0.9651], ["Si", 0.9067, 0.975, 0.6336], ["O", 0.5175, 0.3933, 0.677], ["N", 0.1572, 0.87, 0.5605], ["Ba", 0.5939, 0.1986, 0.6739], ["Ba", 0.9329, 0.3018, 0.6407], ["O", 0.2814, 0.3708, 0.69], ["Ba", 0.3768, 0.0061, 0.9356], ["Ba", 0.1711, 0.5999, 0.9427], ["Ba", 0.8686, 0.3876, 0.8231], ["O", 0.3501, 0.0425, 0.6523], ["O", 0.5185, 0.6124, 0.6992], ["Ba", 0.731, 0.5721, 0.6453], ["O", 0.1531, 0.4181, 0.7287], ["N", 0.9233, 0.8483, 0.7754], ["Ba", 0.1241, 0.3053, 0.8617], ["O", 0.5722, 0.1065, 0.6239], ["O", 0.939, 0.4789, 0.966], ["Si", 0.903, 0.3974, 0.8942], ["O", 0.4724, 0.8501, 0.886], ["O", 0.8733, 0.5327, 0.891], ["N", 0.0042, 0.2055, 0.9721], ["O", 0.3581, 0.835, 0.629], ["Ba", 0.6957, 0.7225, 0.7384], ["O", 0.0167, 0.3727, 0.598], ["O", 0.0892, 0.1526, 0.7172], ["Ba", 0.1059, 0.8084, 0.6548], ["Ba", 0.2504, 0.2886, 0.9423], ["Si", 0.862, 0.0433, 0.8234], ["Ba", 0.2332, 0.7011, 0.7347], ["Ba", 0.5736, 0.7052, 0.8922], ["O", 0.7641, 0.2795, 0.9096], ["Ba", 0.733, 0.7078, 0.8095], ["O", 0.8708, 0.1999, 0.5594], ["O", 0.5953, 0.982, 0.6935], ["Si", 0.4504, 0.4434, 0.6989], ["Si", 0.3239, 0.008, 0.5701], ["Si", 0.5763, 0.6451, 0.9502], ["Si", 0.9936, 0.7601, 0.7628], ["Ba", 0.1772, 0.0336, 0.8077], ["O", 0.7983, 0.0288, 0.6415], ["O", 0.675, 0.2053, 0.7225], ["N", 0.0032, 0.0778, 0.9647], ["O", 0.6163, 0.2289, 0.7946], ["Ba", 0.8769, 0.7227, 0.5798], ["O", 0.0346, 0.6697, 0.851], ["O", 0.8969, 0.8624, 0.6547], ["Ba", 0.9472, 0.0997, 0.7637], ["O", 0.308, 0.2921, 0.8916], ["O", 0.1649, 0.8212, 0.9613], ["Si", 0.4012, 0.0019, 0.6257]]}, "structure_after_r2scan": {"lattice_angstrom": [[9.567, 5.524, 0.0], [-9.567, 5.524, 0.0], [0.0, 0.0, 53.676]], "sites_fractional": [["Ga", 0.0008, 0.4992, 0.5219], ["Ga", 0.1635, 0.8418, 0.5263], ["Ga", 0.9965, 0.9966, 0.517], ["Ga", 0.1689, 0.3371, 0.5251], ["Ga", 0.3366, 0.67, 0.5173], ["Ga", 0.335, 0.1674, 0.5247], ["Ga", 0.522, 0.4996, 0.5208], ["Ga", 0.6599, 0.8261, 0.5256], ["Ga", 0.4898, 0.0009, 0.5274], ["Ga", 0.6646, 0.3508, 0.523], ["Ga", 0.81, 0.6447, 0.5216], ["Ga", 0.8366, 0.1757, 0.5247], ["N", 0.1677, 0.6712, 0.5121], ["N", 0.3281, 0.9987, 0.5107], ["N", 0.1644, 0.167, 0.5115], ["N", 0.3436, 0.5021, 0.5123], ["N", 0.5025, 0.8403, 0.5117], ["N", 0.4931, 0.326, 0.5082], ["N", 0.6666, 0.675, 0.5081], ["N", 0.828, 0.0012, 0.513], ["N", 0.6654, 0.1732, 0.5143], ["N", 0.8394, 0.4991, 0.5088], ["N", 0.9873, 0.8225, 0.5118], ["N", 0.0031, 0.3343, 0.5103], ["Ga", 0.1653, 0.668, 0.4746], ["Ga", 0.3334, 0.0003, 0.4753], ["Ga", 0.1692, 0.1687, 0.4746], ["Ga", 0.3349, 0.4986, 0.4746], ["Ga", 0.5026, 0.837, 0.4748], ["Ga", 0.4989, 0.3313, 0.4733], ["Ga", 0.6669, 0.6684, 0.4732], ["Ga", 0.8304, 0.0002, 0.4748], ["Ga", 0.6655, 0.1677, 0.4763], ["Ga", 0.8337, 0.4991, 0.4735], ["Ga", 0.9987, 0.8297, 0.4745], ["Ga", 0.0, 0.3329, 0.4746], ["N", 0.0, 0.5, 0.4624], ["N", 0.1667, 0.8333, 0.4624], ["N", 0.0, 0.0, 0.4624], ["N", 0.1667, 0.3333, 0.4624], ["N", 0.3333, 0.6667, 0.4624], ["N", 0.3333, 0.1667, 0.4624], ["N", 0.5, 0.5, 0.4624], ["N", 0.6667, 0.8333, 0.4624], ["N", 0.5, 0.0, 0.4624], ["N", 0.6667, 0.3333, 0.4624], ["N", 0.8333, 0.6667, 0.4624], ["N", 0.8333, 0.1667, 0.4624], ["Ga", 0.0, 0.5, 0.4259], ["Ga", 0.1667, 0.8333, 0.4259], ["Ga", 0.0, 0.0, 0.4259], ["Ga", 0.1667, 0.3333, 0.4259], ["Ga", 0.3333, 0.6667, 0.4259], ["Ga", 0.3333, 0.1667, 0.4259], ["Ga", 0.5, 0.5, 0.4259], ["Ga", 0.6667, 0.8333, 0.4259], ["Ga", 0.5, 0.0, 0.4259], ["Ga", 0.6667, 0.3333, 0.4259], ["Ga", 0.8333, 0.6667, 0.4259], ["Ga", 0.8333, 0.1667, 0.4259], ["N", 0.1667, 0.6667, 0.414], ["N", 0.3333, 1.0, 0.414], ["N", 0.1667, 0.1667, 0.414], ["N", 0.3333, 0.5, 0.414], ["N", 0.5, 0.8333, 0.414], ["N", 0.5, 0.3333, 0.414], ["N", 0.6667, 0.6667, 0.414], ["N", 0.8333, 1.0, 0.414], ["N", 0.6667, 0.1667, 0.414], ["N", 0.8333, 0.5, 0.414], ["N", 0.0, 0.8333, 0.414], ["N", 1.0, 0.3333, 0.414], ["Ga", 0.1667, 0.6667, 0.3776], ["Ga", 0.3333, 1.0, 0.3776], ["Ga", 0.1667, 0.1667, 0.3776], ["Ga", 0.3333, 0.5, 0.3776], ["Ga", 0.5, 0.8333, 0.3776], ["Ga", 0.5, 0.3333, 0.3776], ["Ga", 0.6667, 0.6667, 0.3776], ["Ga", 0.8333, 1.0, 0.3776], ["Ga", 0.6667, 0.1667, 0.3776], ["Ga", 0.8333, 0.5, 0.3776], ["Ga", 0.0, 0.8333, 0.3776], ["Ga", 1.0, 0.3333, 0.3776], ["N", 0.0, 0.5, 0.3656], ["N", 0.1667, 0.8333, 0.3656], ["N", 0.0, 0.0, 0.3656], ["N", 0.1667, 0.3333, 0.3656], ["N", 0.3333, 0.6667, 0.3656], ["N", 0.3333, 0.1667, 0.3656], ["N", 0.5, 0.5, 0.3656], ["N", 0.6667, 0.8333, 0.3656], ["N", 0.5, 0.0, 0.3656], ["N", 0.6667, 0.3333, 0.3656], ["N", 0.8333, 0.6667, 0.3656], ["N", 0.8333, 0.1667, 0.3656], ["Ga", 0.0, 0.5, 0.3292], ["Ga", 0.1667, 0.8333, 0.3292], ["Ga", 0.0, 0.0, 0.3292], ["Ga", 0.1667, 0.3333, 0.3292], ["Ga", 0.3333, 0.6667, 0.3292], ["Ga", 0.3333, 0.1667, 0.3292], ["Ga", 0.5, 0.5, 0.3292], ["Ga", 0.6667, 0.8333, 0.3292], ["Ga", 0.5, 0.0, 0.3292], ["Ga", 0.6667, 0.3333, 0.3292], ["Ga", 0.8333, 0.6667, 0.3292], ["Ga", 0.8333, 0.1667, 0.3292], ["N", 0.1667, 0.6667, 0.3172], ["N", 0.3333, 1.0, 0.3172], ["N", 0.1667, 0.1667, 0.3172], ["N", 0.3333, 0.5, 0.3172], ["N", 0.5, 0.8333, 0.3172], ["N", 0.5, 0.3333, 0.3172], ["N", 0.6667, 0.6667, 0.3172], ["N", 0.8333, 1.0, 0.3172], ["N", 0.6667, 0.1667, 0.3172], ["N", 0.8333, 0.5, 0.3172], ["N", 0.0, 0.8333, 0.3172], ["N", 1.0, 0.3333, 0.3172], ["H", 0.3333, 1.0, 0.2982], ["H", 0.1667, 0.1667, 0.2982], ["H", 0.3333, 0.5, 0.2982], ["H", 0.5, 0.8333, 0.2982], ["H", 0.6667, 0.6667, 0.2982], ["H", 0.6667, 0.1667, 0.2982], ["H", 0.8333, 0.5, 0.2982], ["H", 0.0, 0.8333, 0.2982], ["H", 1.0, 0.3333, 0.2982], ["Ga", 0.991, 0.4968, 0.9989], ["Ga", 0.1694, 0.8317, 0.9964], ["Ga", 0.0035, 0.0056, 0.9977], ["Ga", 0.1503, 0.3224, 0.0005], ["Ga", 0.3304, 0.6635, 0.9986], ["Ga", 0.3399, 0.1671, 0.9982], ["Ga", 0.4996, 0.4989, 0.0011], ["Ga", 0.6644, 0.8297, 0.9988], ["Ga", 0.516, 0.0064, 0.9971], ["Ga", 0.6687, 0.3308, 0.0081], ["Ga", 0.833, 0.6703, 0.0018], ["Ga", 0.8547, 0.174, 0.0009], ["N", 0.1619, 0.6646, 0.0107], ["N", 0.3407, 0.999, 0.0096], ["N", 0.173, 0.1661, 0.0119], ["N", 0.3289, 0.4939, 0.011], ["N", 0.4999, 0.8323, 0.0108], ["N", 0.5014, 0.3336, 0.0129], ["N", 0.665, 0.6665, 0.0126], ["N", 0.8313, 0.9953, 0.0116], ["N", 0.6789, 0.1684, 0.0125], ["N", 0.8322, 0.5045, 0.0133], ["N", 0.0046, 0.8367, 0.0104], ["N", 0.0016, 0.3442, 0.0146], ["Ga", 0.1661, 0.6667, 0.0474], ["Ga", 0.3342, 0.9994, 0.0467], ["Ga", 0.1677, 0.1665, 0.0478], ["Ga", 0.3315, 0.499, 0.0479], ["Ga", 0.5, 0.8332, 0.0475], ["Ga", 0.4973, 0.3329, 0.0492], ["Ga", 0.6664, 0.6673, 0.0487], ["Ga", 0.8329, 0.9985, 0.0479], ["Ga", 0.6678, 0.1636, 0.049], ["Ga", 0.8358, 0.5024, 0.0497], ["Ga", 0.0026, 0.8357, 0.0476], ["Ga", 0.0003, 0.335, 0.0495], ["N", 0.0, 0.5, 0.0603], ["N", 0.1667, 0.8333, 0.0603], ["N", 0.0, 0.0, 0.0603], ["N", 0.1667, 0.3333, 0.0603], ["N", 0.3333, 0.6667, 0.0603], ["N", 0.3333, 0.1667, 0.0603], ["N", 0.5, 0.5, 0.0603], ["N", 0.6667, 0.8333, 0.0603], ["N", 0.5, 0.0, 0.0603], ["N", 0.6667, 0.3333, 0.0603], ["N", 0.8333, 0.6667, 0.0603], ["N", 0.8333, 0.1667, 0.0603], ["Ga", 0.0, 0.5, 0.0968], ["Ga", 0.1667, 0.8333, 0.0968], ["Ga", 0.0, 0.0, 0.0968], ["Ga", 0.1667, 0.3333, 0.0968], ["Ga", 0.3333, 0.6667, 0.0968], ["Ga", 0.3333, 0.1667, 0.0968], ["Ga", 0.5, 0.5, 0.0968], ["Ga", 0.6667, 0.8333, 0.0968], ["Ga", 0.5, 0.0, 0.0968], ["Ga", 0.6667, 0.3333, 0.0968], ["Ga", 0.8333, 0.6667, 0.0968], ["Ga", 0.8333, 0.1667, 0.0968], ["N", 0.1667, 0.6667, 0.1087], ["N", 0.3333, 1.0, 0.1087], ["N", 0.1667, 0.1667, 0.1087], ["N", 0.3333, 0.5, 0.1087], ["N", 0.5, 0.8333, 0.1087], ["N", 0.5, 0.3333, 0.1087], ["N", 0.6667, 0.6667, 0.1087], ["N", 0.8333, 1.0, 0.1087], ["N", 0.6667, 0.1667, 0.1087], ["N", 0.8333, 0.5, 0.1087], ["N", 0.0, 0.8333, 0.1087], ["N", 1.0, 0.3333, 0.1087], ["Ga", 0.1667, 0.6667, 0.1452], ["Ga", 0.3333, 1.0, 0.1452], ["Ga", 0.1667, 0.1667, 0.1452], ["Ga", 0.3333, 0.5, 0.1452], ["Ga", 0.5, 0.8333, 0.1452], ["Ga", 0.5, 0.3333, 0.1452], ["Ga", 0.6667, 0.6667, 0.1452], ["Ga", 0.8333, 1.0, 0.1452], ["Ga", 0.6667, 0.1667, 0.1452], ["Ga", 0.8333, 0.5, 0.1452], ["Ga", 0.0, 0.8333, 0.1452], ["Ga", 1.0, 0.3333, 0.1452], ["N", 0.0, 0.5, 0.1571], ["N", 0.1667, 0.8333, 0.1571], ["N", 0.0, 0.0, 0.1571], ["N", 0.1667, 0.3333, 0.1571], ["N", 0.3333, 0.6667, 0.1571], ["N", 0.3333, 0.1667, 0.1571], ["N", 0.5, 0.5, 0.1571], ["N", 0.6667, 0.8333, 0.1571], ["N", 0.5, 0.0, 0.1571], ["N", 0.6667, 0.3333, 0.1571], ["N", 0.8333, 0.6667, 0.1571], ["N", 0.8333, 0.1667, 0.1571], ["Ga", 0.0, 0.5, 0.1935], ["Ga", 0.1667, 0.8333, 0.1935], ["Ga", 0.0, 0.0, 0.1935], ["Ga", 0.1667, 0.3333, 0.1935], ["Ga", 0.3333, 0.6667, 0.1935], ["Ga", 0.3333, 0.1667, 0.1935], ["Ga", 0.5, 0.5, 0.1935], ["Ga", 0.6667, 0.8333, 0.1935], ["Ga", 0.5, 0.0, 0.1935], ["Ga", 0.6667, 0.3333, 0.1935], ["Ga", 0.8333, 0.6667, 0.1935], ["Ga", 0.8333, 0.1667, 0.1935], ["N", 0.1667, 0.6667, 0.2055], ["N", 0.3333, 1.0, 0.2055], ["N", 0.1667, 0.1667, 0.2055], ["N", 0.3333, 0.5, 0.2055], ["N", 0.5, 0.8333, 0.2055], ["N", 0.5, 0.3333, 0.2055], ["N", 0.6667, 0.6667, 0.2055], ["N", 0.8333, 1.0, 0.2055], ["N", 0.6667, 0.1667, 0.2055], ["N", 0.8333, 0.5, 0.2055], ["N", 0.0, 0.8333, 0.2055], ["N", 1.0, 0.3333, 0.2055], ["H", 0.3333, 1.0, 0.2245], ["H", 0.1667, 0.1667, 0.2245], ["H", 0.3333, 0.5, 0.2245], ["H", 0.5, 0.8333, 0.2245], ["H", 0.6667, 0.6667, 0.2245], ["H", 0.6667, 0.1667, 0.2245], ["H", 0.8333, 0.5, 0.2245], ["H", 0.0, 0.8333, 0.2245], ["H", 1.0, 0.3333, 0.2245], ["Ba", 0.6148, 0.3217, 0.7536], ["O", 0.0068, 0.3951, 0.9098], ["O", 0.1369, 0.7892, 0.754], ["N", 0.3496, 0.1763, 0.5592], ["Ba", 0.9403, 0.4712, 0.7083], ["Ba", 0.3189, 0.2462, 0.6438], ["O", 0.6131, 0.1579, 0.8412], ["O", 0.3814, 0.1957, 0.965], ["Ba", 0.5276, 0.9149, 0.7821], ["N", 0.1671, 0.3632, 0.5594], ["N", 0.8296, 0.926, 0.8496], ["O", 0.1936, 0.7062, 0.6868], ["Si", 0.6102, 0.0365, 0.7258], ["O", 0.9667, 0.6658, 0.616], ["Ba", 0.2685, 0.8402, 0.8574], ["O", 0.0078, 0.2893, 0.6871], ["O", 0.5414, 0.6182, 0.7774], ["O", 0.5154, 0.4393, 0.6136], ["N", 0.4565, 0.984, 0.5618], ["Ba", 0.8143, 0.1304, 0.9397], ["O", 0.4659, 0.0157, 0.7399], ["O", 0.4314, 0.6225, 0.9326], ["O", 0.8192, 0.4313, 0.6662], ["O", 0.8969, 0.7816, 0.8844], ["Si", 0.2337, 0.1043, 0.8909], ["O", 0.8695, 0.9947, 0.8985], ["N", 0.6884, 0.96, 0.7412], ["Ba", 0.1685, 0.687, 0.5917], ["N", 0.9806, 0.1994, 0.8218], ["Ba", 0.8397, 0.0166, 0.693], ["Ba", 0.5457, 0.3104, 0.8694], ["O", 0.1772, 0.0526, 0.9192], ["O", 0.057, 0.1128, 0.6339], ["N", 0.1052, 0.0457, 0.869], ["Ba", 0.4456, 0.521, 0.5769], ["Si", 0.0155, 0.356, 0.5685], ["Si", 0.8744, 0.6389, 0.8694], ["Ba", 0.9463, 0.8646, 0.9376], ["O", 0.8797, 0.3311, 0.8667], ["O", 0.5819, 0.0514, 0.965], ["O", 0.6393, 0.7819, 0.5587], ["O", 0.2392, 0.18, 0.7734], ["O", 0.9926, 0.4831, 0.5564], ["Si", 0.5085, 0.1428, 0.8181], ["Ba", 0.2311, 0.0467, 0.7384], ["Ba", 0.1137, 0.1206, 0.5847], ["O", 0.8561, 0.9117, 0.6072], ["N", 0.8477, 0.5698, 0.751], ["Ba", 0.3092, 0.4198, 0.7656], ["O", 0.6795, 0.6382, 0.9297], ["O", 0.3812, 0.9802, 0.8152], ["O", 0.5165, 0.5065, 0.9668], ["N", 0.664, 0.5005, 0.5465], ["O", 0.4619, 0.4091, 0.7269], ["O", 0.4425, 0.2412, 0.8248], ["Ba", 0.6629, 0.0353, 0.8754], ["Si", 0.9321, 0.9431, 0.8751], ["Ba", 0.6555, 0.9727, 0.5918], ["Ba", 0.5883, 0.2869, 0.5867], ["Ba", 0.6998, 0.4243, 0.9456], ["N", 0.3102, 0.0291, 0.6022], ["Ba", 0.4311, 0.7702, 0.6665], ["O", 0.7491, 0.9525, 0.804], ["O", 0.3528, 0.0584, 0.8859], ["Si", 0.1297, 0.3115, 0.7068], ["O", 0.718, 0.5679, 0.8575], ["O", 0.6531, 0.7923, 0.9645], ["Si", 0.8971, 0.9777, 0.6355], ["O", 0.51, 0.38, 0.678], ["N", 0.1506, 0.8762, 0.5603], ["Ba", 0.5964, 0.196, 0.6746], ["Ba", 0.9321, 0.311, 0.6418], ["O", 0.2738, 0.3566, 0.6901], ["Ba", 0.3719, 0.0055, 0.938], ["Ba", 0.1578, 0.5952, 0.9411], ["Ba", 0.8515, 0.3531, 0.8213], ["O", 0.3531, 0.0232, 0.6519], ["O", 0.5077, 0.6112, 0.6938], ["Ba", 0.7183, 0.5715, 0.6486], ["O", 0.1599, 0.4356, 0.7267], ["N", 0.9359, 0.8508, 0.7711], ["Ba", 0.097, 0.2889, 0.8688], ["O", 0.5755, 0.1243, 0.6227], ["O", 0.9332, 0.4631, 0.9662], ["Si", 0.8756, 0.3857, 0.8944], ["O", 0.4551, 0.8008, 0.8749], ["O", 0.8771, 0.5385, 0.8933], ["N", 0.0078, 0.2098, 0.973], ["O", 0.3911, 0.846, 0.6225], ["Ba", 0.6721, 0.6959, 0.7388], ["O", 0.0208, 0.3773, 0.5983], ["O", 0.0797, 0.1606, 0.7202], ["Ba", 0.0975, 0.8102, 0.6541], ["Ba", 0.2514, 0.2889, 0.9416], ["Si", 0.8581, 0.0358, 0.8261], ["Ba", 0.2949, 0.7302, 0.7269], ["Ba", 0.5755, 0.6736, 0.8874], ["O", 0.7261, 0.2757, 0.908], ["Ba", 0.7389, 0.7026, 0.8086], ["O", 0.873, 0.2027, 0.5596], ["O", 0.5616, 0.9639, 0.6973], ["Si", 0.4442, 0.4439, 0.6979], ["Si", 0.3193, 0.0123, 0.5701], ["Si", 0.5657, 0.645, 0.9486], ["Si", 0.9709, 0.7302, 0.7596], ["Ba", 0.1796, 0.0592, 0.8138], ["O", 0.79, 0.0328, 0.6441], ["O", 0.7083, 0.2085, 0.7203], ["N", 0.0055, 0.085, 0.965], ["O", 0.6131, 0.1916, 0.7938], ["Ba", 0.8678, 0.7282, 0.5811], ["O", 0.9932, 0.6654, 0.8494], ["O", 0.8874, 0.8641, 0.6566], ["Ba", 0.9315, 0.0834, 0.7653], ["O", 0.314, 0.2795, 0.8915], ["O", 0.1609, 0.8163, 0.9621], ["Si", 0.4076, 0.0044, 0.624]]}, "definitions": "The barrier for holes is the channel's valence edge less the insulator's, and that for electrons is the insulator's conduction edge less the channel's. By our own rule, the glass's valence edge passes over one filled level for every 20 anions, which in oxides usually puts it 0.2 to 0.7 eV under the highest, and with nitrogen can put it further. Its conduction edge passes over up to as many empty levels that are spread over fewer than ten atoms.", "run_times": ["r²SCAN and HSE06 on the channel's crystal (4 atoms): 11 s on 16 vCPUs (Intel Xeon).", "melt, quench and vibrations of the glass with PET-MAD, 6 runs (94 atoms): 1,918 to 2,191 s each on 4 vCPUs (AMD EPYC).", "r²SCAN relaxation of the glass in the DFT code, 6 runs (94 atoms): 501 to 1,686 s each on 16 vCPUs (AMD EPYC, Intel Xeon).", "levels of the glass in the DFT code, once with HSE06 and twice with dielectric-dependent PBE0, 6 runs (94 atoms): 224 to 385 s each on 16 vCPUs (AMD EPYC, Intel Xeon).", "melt and quench of the insulator on the channel with PET-MAD, 10 runs (285 atoms): 849 to 1,461 s each on 16 vCPUs (AMD EPYC, Intel Xeon).", "r²SCAN relaxation of the stack in the DFT code, 10 runs (375 atoms): 665 to 3,105 s each on 16 vCPUs (AMD EPYC, Intel Xeon)."]}